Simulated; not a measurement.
{"formula": "SrMgZrPt2", "space_group": "I-4m2", "property": "electric field gradients and quadrupole couplings", "method": {"name": "r²SCAN", "program": "dft", "known_error": "These runs use's own PAW data, which differ from the ground state's."}, "notes": ["The gradients are for atoms at rest. Vzz is the tensor's principal value of largest size. A coupling is the size of eQVzz/h, for the isotope's tabulated quadrupole moment Q (Stone, IAEA, INDC(NDS)-0833, 2021).", "Spin–orbit coupling is left out, which can move the gradients at and beside Pt. In our tests it moved some heavy elements' by next to nothing, and Bi's in Bi₂Se₃ by over half.", "We haven't compared a gradient at Pt with measurement, so the known error doesn't cover it."], "caution": "Some of these results are doubtful; see the notes after them.", "structure": {"cell": {"a": 4.393, "c": 11.767}, "sites": [["Sr", "2a", 0, 0, 0], ["Mg", "2c", 0, 0.5, 0.25], ["Zr", "2d", 0, 0.5, 0.75], ["Pt", "4e", 0, 0, 0.385]], "relaxed_in": "r²SCAN", "starting_structure": "a calculated one from the Alexandria database"}, "values": {"sites": {"Sr": {"Vzz_1e21_V_per_m2": 4.49, "asymmetry": 0.0, "isotope": "87Sr", "quadrupole_coupling_size_MHz": 33.1, "highest_NQR_line_MHz": 5.52}, "Mg": {"Vzz_1e21_V_per_m2": 0.97, "asymmetry": 0.0, "isotope": "25Mg", "quadrupole_coupling_size_MHz": 4.68, "highest_NQR_line_MHz": 1.4}, "Zr": {"Vzz_1e21_V_per_m2": 4.71, "asymmetry": 0.0, "isotope": "91Zr", "quadrupole_coupling_size_MHz": 20.0, "highest_NQR_line_MHz": 6.01}, "Pt": {"Vzz_1e21_V_per_m2": -26.7, "asymmetry": 0.56, "Vzz_axis": "along c (towards a neighbouring Pt)"}}}, "ground_state": {"method": "r²SCAN", "program": "dft", "energy_above_hull_meV_per_atom": 87, "magnetic_order": "none"}, "notes_on_the_results": {"notes": ["By Löwdin's projections in the DFT code, Pt's d orbitals hold 9.09 electrons, and dxy + dx²−y² − (dxz + dyz)/2 − dz² is +0.08, with z along the axis of Vzz. These counts move charge from anions to cations, so they compare only between sites with like neighbours, and to about 0.03 electron. A positive imbalance makes Vzz more positive, but uneven p orbitals, which aren't counted, often outweigh it.", "The gradient at Pt is what is left of large parts that cancel.", "At Sr, Mg and Zr, a coarser mesh of k-points may change the gradient by up to a quarter, or by 0.04 × 10²¹ V/m² where it is small."]}, "run_times": {"this_property": ["r²SCAN single point with electric field gradients (5 atoms, 4,000 k-points): 45 s on 4 vCPUs (Intel Xeon).", "r²SCAN single point with electric field gradients on a coarser k-mesh as a check (5 atoms, 1,600 k-points): 67 s on 4 vCPUs (Intel Xeon).", "r²SCAN single point (5 atoms, 864 k-points): 17 s on 4 vCPUs (AMD EPYC).", "Together these used 8.6 vCPU-minutes."]}}